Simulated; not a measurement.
{"formula": "Bi4V2O11", "space_group": "P-1", "property": "electric field gradients and quadrupole couplings", "method": {"name": "r²SCAN", "program": "dft", "known_error": "In our tests on 74 crystals, 83 quadrupole couplings of various elements lay typically 10% from the measured ones, and within 25% four times in five, though small ones can be far off."}, "notes": ["The gradients are for atoms at rest. Vzz is the tensor's principal value of largest size. A coupling is the size of eQVzz/h, for the isotope's tabulated quadrupole moment Q (Stone, IAEA, INDC(NDS)-0833, 2021, and for Bi arXiv:2503.19488). A site's number counts its element's sites in the structure's order. The gradients are calculated with harder PAW data than usual, which can change the gradients at elements other than Bi by about a tenth.", "Spin–orbit coupling is left out, which can move the gradients at and beside Bi. In our tests it moved some heavy elements' by next to nothing, and Bi's in Bi₂Se₃ by over half."], "caution": "Some of these results are doubtful; see the notes after them.", "values": {"sites": {"Bi1": {"Vzz_1e21_V_per_m2": -30.9, "asymmetry": 0.61, "Vzz_axis": "at 32° to its shortest bond (to O)", "isotope": "209Bi", "quadrupole_coupling_size_MHz": 315, "highest_NQR_line_MHz": 50.9}, "Bi2": {"Vzz_1e21_V_per_m2": -21.7, "asymmetry": 0.72, "Vzz_axis": "at 34° to its shortest bond (to O)", "isotope": "209Bi", "quadrupole_coupling_size_MHz": 221, "highest_NQR_line_MHz": 35.3}, "V": {"Vzz_1e21_V_per_m2": -3.56, "asymmetry": 0.49, "isotope": "51V", "quadrupole_coupling_size_MHz": 4.48, "highest_NQR_line_MHz": 0.935}, "O1": {"Vzz_1e21_V_per_m2": 4.29, "asymmetry": 0.2, "isotope": "17O", "quadrupole_coupling_size_MHz": 2.66, "highest_NQR_line_MHz": 0.791}, "O2": {"Vzz_1e21_V_per_m2": -2.7, "asymmetry": 0.82, "isotope": "17O", "quadrupole_coupling_size_MHz": 1.67, "highest_NQR_line_MHz": 0.455}, "O3": {"Vzz_1e21_V_per_m2": -4.23, "asymmetry": 0.03, "isotope": "17O", "quadrupole_coupling_size_MHz": 2.62, "highest_NQR_line_MHz": 0.785}, "O4": {"Vzz_1e21_V_per_m2": 2.54, "asymmetry": 0.5, "isotope": "17O", "quadrupole_coupling_size_MHz": 1.57, "highest_NQR_line_MHz": 0.452}, "O5": {"Vzz_1e21_V_per_m2": -3.21, "asymmetry": 0.12, "isotope": "17O", "quadrupole_coupling_size_MHz": 1.99, "highest_NQR_line_MHz": 0.595}, "O6": {"Vzz_1e21_V_per_m2": 3.37, "asymmetry": 0.43, "isotope": "17O", "quadrupole_coupling_size_MHz": 2.08, "highest_NQR_line_MHz": 0.605}}}, "structure": {"cell": {"a": 5.675, "b": 5.665, "c": 8.167, "alpha": 72.41, "beta": 86.84, "gamma": 85.68}, "sites": [["Bi", "2i", 0.2508, 0.4685, 0.6642], ["Bi", "2i", 0.2617, 0.085, 0.346], ["V", "2i", 0.2283, 0.7528, 0.0264], ["O", "1a", 0, 0, 0], ["O", "2i", 0.0168, 0.7629, 0.4939], ["O", "2i", 0.1142, 0.4876, 0.1516], ["O", "2i", 0.3386, 0.7291, 0.8324], ["O", "2i", 0.4376, 0.8053, 0.1438], ["O", "2i", 0.4877, 0.2574, 0.4879]], "relaxed_in": "r²SCAN", "starting_structure": "a calculated one from the Alexandria database"}, "ground_state": {"method": "r²SCAN", "program": "dft", "energy_above_hull_meV_per_atom": 11, "magnetic_order": "none"}, "notes_on_the_results": {"notes": ["By Löwdin's projections, Bi1's p orbital along the axis of Vzz holds 0.56 electrons, and the two across it 0.50 each on average; Bi2's p orbital along the axis of Vzz holds 0.56 electrons, and the two across it 0.51 each on average. These counts move charge from anions to cations, so they compare only between sites with like neighbours, and to about 0.03 electron. In our tests an imbalance of under 0.2 electron followed the gradient poorly.", "Where the asymmetry is near 1, Vzz's sign and axis say little.", "The remaining notes are on the crystal's structure and ground state.", "Such an estimate is often off by about 10 meV per atom. The estimate rests on a structure that a learned potential relaxed, and DFT didn't.", "Another structure of this formula, one from the Materials Project in space group P2_1/c, lies 5 meV per atom below the crystal.", "Without spin–orbit coupling, a wide gap in r²SCAN of an oxide of Bi is typically within about 10% of the measured edge of absorption."]}, "run_times": {"this_property": ["r²SCAN single point with electric field gradients (17 atoms, 196 k-points, 800 eV cutoff): 32 s on 16 vCPUs (AMD EPYC).", "r²SCAN single point (17 atoms, 196 k-points): 18 s on 16 vCPUs (AMD EPYC).", "Together these used 13 vCPU-minutes."]}}